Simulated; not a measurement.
{"formula": "Ca2Ni2Sn", "space_group": "C2/c", "property": "relaxed structure and formation energy", "method": {"name": "r²SCAN", "program": "dft", "known_error": "On alloys and other crystals with few anions or none in our tests, it missed measured formation enthalpies by 0.05 eV per atom and volumes by 1.5% on average. Its competing phases and elements may have used any of our builds. Put on one zero, their energies agreed within 0.13 meV per atom in nine of ten, but about one magnetic run in fifty ended in another state."}, "notes": ["A learned potential took the relaxation's first steps, and DFT finished it. No distortion of lower symmetry was looked for, except any that an order of spins or orbitals brings, so the crystal may be unstable against one.", "The values with spin–orbit coupling rest on a further run, with no atom moved. All the others leave it out.", "The hull is built from a list of measured and predicted phases of these elements, in the same method. Most of those were relaxed by a learned potential and then loosely by DFT, which in a few left the potential's cell as it was.", "In our tests the cohesive energies of 22 transition metals missed by 0.4 eV per atom on average, and a compound carries its elements' errors in proportion.", "The states at the Fermi level are averaged over about 0.1 eV.", "The formation energy is relative to fcc Ca, ferromagnetic fcc Ni and grey Sn.", "Our list of phases has no other structure of this formula, so none was compared.", "r²SCAN puts grey tin, the reference for Sn, about 0.1 eV per atom too far below white tin, the metal (against the real difference in Mehl et al., arXiv:2010.07168). So a metal's formation energy can be about 0.1 eV too high for each Sn atom, as our fit to measured intermetallics also finds, with a wide scatter. That changes its energy above the hull only where elemental Sn is a competing phase."], "structure": {"cell": {"a": 9.527, "b": 5.638, "c": 7.882, "beta": 102.62}, "sites": [["Ca", "8f", 0.1487, 0.137, 0.1479], ["Ni", "8f", 0.1397, 0.3564, 0.5001], ["Sn", "4e", 0, 0.6264, 0.25]], "relaxed_in": "r²SCAN", "before_relaxation": {"source": "a calculated one from the Alexandria database", "space_group": "C2/c", "cell": {"a": 9.669, "b": 5.683, "c": 7.886, "beta": 102.76}, "sites": [["Ca", "8f", 0.1487, 0.1381, 0.1481], ["Ni", "8f", 0.1407, 0.3559, 0.4994], ["Sn", "4e", 0, 0.6306, 0.25]]}}, "values": {"formation_energy_eV_per_atom": -0.367, "energy_above_hull_meV_per_atom": 93, "cohesive_energy_eV_per_atom": 3.71, "band_gap_eV": 0.0, "states_at_fermi_level_per_eV_per_atom": 0.73, "unenhanced_sommerfeld_coefficient_mJ_per_K2_per_mol_of_atoms": 1.72, "density_g_per_cm3": 5.08, "volume_Å3_per_atom": 20.66, "magnetic_order": "none", "formation_energy_with_spin_orbit_eV_per_atom": -0.367, "band_gap_with_spin_orbit_eV": 0.0, "states_at_fermi_level_with_spin_orbit_per_eV_per_atom": 0.73, "dimensions_of_bonding": 3, "is_polar": false, "nearest_neighbours_Å": {"Ni–Ni": 2.42, "Ni–Sn": 2.61, "Ca–Ni": 2.99}, "neighbours": {"Ca": "6 Ni at 2.99 to 3.08 Å, 4 Sn at 3.27 to 3.42 Å and 5 Ca at 3.55 to 3.60 Å", "Ni": "1 Ni at 2.42 Å, 2 Sn at 2.61 Å and 6 Ca at 2.99 to 3.08 Å", "Sn": "4 Ni at 2.61 Å and 8 Ca at 3.27 to 3.42 Å [distorted icosahedron]"}, "lowest_mixture_of_other_formulas": [{"formula": "Ca2Sn", "space_group": "Pnma", "share_of_atoms": 0.6, "formation_energy_eV_per_atom": -0.766, "structure_is_from": "the Materials Project"}, {"formula": "Ni", "share_of_atoms": 0.4}], "energy_above_that_mixture_meV_per_atom": 93}, "notes_on_the_results": {"notes": ["The relaxed crystal is itself among the listed phases, one from Alexandria.", "No lower state came from starting with parallel or opposed spins. The first, coarse run had moments, which died in the relaxation."]}, "run_times": {"relaxation_and_ground_state": ["The learned potential PET-OMat, first guess at the structure, which DFT may not use (10 atoms): 8 s on 4 vCPUs (AMD EPYC).", "r²SCAN single point, 2 runs (10 atoms): 16 s (48 k-points, spin-polarised) and 16 s (192 k-points, light settings) on 4 vCPUs (AMD EPYC).", "r²SCAN single point, 9 runs: from 12 s to 27 s (both of those: 10 atoms, 192 k-points, spin-polarised, light settings) on 16 vCPUs (AMD EPYC), summing to 2.6 min.", "r²SCAN relaxation, 2 runs (10 atoms, 196 k-points, spin-polarised, 5 steps): 28 to 30 s each on 16 vCPUs (AMD EPYC).", "r²SCAN single point with band energies (10 atoms, 240 k-points, bands at 297 k-points): 17 s on 16 vCPUs (AMD EPYC).", "r²SCAN single point with density of states (10 atoms, 90 k-points, 720-point k-mesh for the density of states): 17 s on 16 vCPUs (AMD EPYC).", "r²SCAN+SOC single point with density of states (10 atoms, 90 k-points, 720-point k-mesh for the density of states): 50 s on 16 vCPUs (AMD EPYC).", "Together these used 83 vCPU-minutes."]}}